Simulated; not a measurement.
{"formula": "Tl2HfSe3", "space_group": "P2_1/m", "property": "point defect", "of": {"defect": "Nb on Hf's site"}, "method": {"name": "r²SCAN+rVV10 supercell at one k-point, searched from several starting structures in PBEsol, corrected for its size, and set against HSE06's band edges", "program": "VASP 6.6.1, with our DFT code for the band edges and the permittivity, and pydefect 0.10.1 for the correction"}, "notes": ["Charges from +1 to −3 were calculated, in a supercell of 48 atoms whose images lie 11.3 Å apart. There, at one mean-value k-point, away from Γ, VASP relaxed 22 defect structures with PBEsol, and then, with r²SCAN+rVV10, the best at each charge that the defect held. A relaxation stops, often at its first step in the second functional, once it is predicted to gain under 4 meV more in the first or 8 meV in the second, and that gain is counted. One that runs out of steps may have up to 50 meV left. The size correction (after Kumagai and Oba) uses a static permittivity of 21 to 29 by axis.", "The remaining notes are on the crystal's structure and ground state.", "Without spin–orbit coupling, a narrow gap in r²SCAN+rVV10 of a compound of Sb, Te, Hg or Tl can be too wide as well as too narrow.", "With spin–orbit coupling a gap in r²SCAN+rVV10 is usually too narrow, so it needn't be nearer the real one than the gap without."], "caution": "Some of these results are doubtful; see the notes after them.", "structure": {"cell": {"a": 8.146, "b": 3.882, "c": 10.623, "beta": 97.39}, "sites": [["Tl", "2e", 0.0639, 0.25, 0.1587], ["Tl", "2e", 0.7504, 0.25, 0.5038], ["Hf", "2e", 0.4101, 0.25, 0.8345], ["Se", "2e", 0.1307, 0.25, 0.69], ["Se", "2e", 0.4526, 0.25, 0.2891], ["Se", "2e", 0.6913, 0.25, 0.0139]], "relaxed_in": "r²SCAN+rVV10", "starting_structure": "a measured one from the Crystallography Open Database"}, "values": {"host_band_gap_eV": 1.02, "stable_charges": [1, 0, -1, -2], "transition_levels": [{"charges": "+1/0", "above_valence_band_eV": 0.18, "below_conduction_band_eV": 0.84}, {"charges": "0/-1", "above_valence_band_eV": 0.64, "below_conduction_band_eV": 0.38}, {"charges": "-1/-2", "above_valence_band_eV": 0.96, "below_conduction_band_eV": 0.07}], "formation_energy_with_fermi_level_at_valence_band_top_eV": {"+1": 0.47, "0": 0.65, "-1": 1.29, "-2": 2.25, "-3": 3.61}, "formation_energy_with_fermi_level_in_mid_gap_eV": 0.65, "growth_for_these_energies": {"favours_the_defect": "most", "chemical_potentials_from_elements_at_0_K_eV": {"Nb": -2.11, "Hf": -3.81}, "in_equilibrium_with": ["solid Tl₄HfSe₄ from the Materials Project", "solid Tl₂Nb₃Se₆ (structure by analogy)", "solid Tl₃NbSe₄ from the Materials Project"]}, "unpaired_electrons": {"+1": 0, "0": 1, "-1": 2, "-2": 3}, "capture_of_a_carrier": {"charge_before": -1, "captures": "hole", "zero_phonon_line_eV": 0.64, "relaxation_energy_eV": 0.32, "mean_phonon_energy_meV": 20, "huang_rhys_factor": 16.1, "classical_barrier_to_nonradiative_capture_eV": 0.08, "emission_peak_if_radiative_eV": 0.32, "emission_width_at_300_K_eV": 0.31}}, "ground_state": {"method": "r²SCAN+rVV10", "program": "our DFT code", "energy_above_hull_meV_per_atom": 0, "magnetic_order": "none"}, "notes_on_the_results": {"notes": ["Aligned by the mean electrostatic potential, HSE06's valence-band top lies 0.08 eV below r²SCAN+rVV10's, and its conduction-band bottom 0.20 eV above r²SCAN+rVV10's, whose gap is 0.75 eV with the supercell's settings. These values leave out spin–orbit coupling, which narrows the ground state's gap by 0.13 eV. Unless it is said below, a deep level stays put while those edges move, so its depth changes by that edge's shift.", "At a charge of +1, it has 6 Se at 2.44 to 2.83 Å, where Hf had 6 Se at 2.58 to 2.78 Å. At a charge of 0, with one unpaired electron and 83% of the atoms' spin on one Nb, it has 6 Se at 2.47 to 2.83 Å, where Hf had 6 Se at 2.58 to 2.78 Å. At a charge of −1, with two unpaired electrons and 87% of the atoms' spin on one Nb, it has 6 Se at 2.62 to 2.78 Å, where Hf had 6 Se at 2.58 to 2.78 Å. At a charge of −2, with three unpaired electrons and 84% of the atoms' spin on one Nb, it has 6 Se at 2.73 to 2.80 Å, where Hf had 6 Se at 2.58 to 2.78 Å.", "At a charge of −1 the defect can capture a hole from the valence-band top, which frees 0.64 eV. The atoms then move, by 3.6 amu^½ Å in mass-weighted distance, and give 0.32 eV to phonons, so the emission peaks at 0.32 eV. Of that relaxation, 0.12 eV is the correction for the cell's size, mostly for the ions' polarisation beyond it. The motion and its forces are only those within the cell. By the forces that set off that motion, the phonons' mean energy is 20 meV, and so the Huang–Rhys factor is 16. That makes the band 0.19 eV wide at half its height in the cold, and 0.31 eV at 300 K. The two states' parabolas cross 0.08 eV up, which is the classical barrier to capture without light. Any error in HSE06's gap passes into these energies. Stiff modes rule the phonons' mean energy, so the Huang–Rhys factor is a lower bound. In our tests in GaN, this method's emission peaks were 0.15 to 0.9 eV too low.", "Where Nb has a partly filled d or f shell, its levels are less sure, since r²SCAN misplaces such a shell. That near the conduction-band bottom, and at so high a charge, (−1/−2) may not lie in the gap at all, given the error of the correction for the cell's size.", "At a charge of −3, where it isn't stable, the last carriers may be the band's own, which only so small a cell holds near the defect. The level (−1/−2) lies inside r²SCAN's own conduction band, and would leave the gap if it moved with that edge to HSE06's. Each charge's spin was chosen at a k-point that splits degenerate levels, and in PBEsol unless another came close there, so a higher one may be the true one. Only the nearest neighbours are listed, so longer bonds may be left out."], "on_the_method": {"known_error": "Twenty donors' levels were 0.15 eV from measured ones on average, but the seven deeper than 0.1 eV were 0.4 off and the worst 1.4; formation energies were 0.5 eV off for Schottky and Frenkel pairs, nearly all in halides, and a like calculation of neutral oxygen vacancies was 0.8 eV off."}}, "run_times": {"this_property": ["Our DFT code, r²SCAN single point, 2 runs (12 atoms): 16 s (30 k-points) and 35 s (120 k-points) on 4 vCPUs (AMD EPYC).", "Our DFT code, r²SCAN single point with band energies (12 atoms, 72 k-points, bands at 137 k-points): 18 s on 16 vCPUs (AMD EPYC).", "Our DFT code, r²SCAN single point with band energies (12 atoms, 72 k-points, bands at 28 k-points): 30 s on 4 vCPUs (AMD EPYC).", "Our DFT code, HSE06 single point with band energies (12 atoms, 48 k-points, bands at 1 k-point): 3.3 min on 16 vCPUs (AMD EPYC).", "Our DFT code, r²SCAN single point with band energies (12 atoms, 70 k-points, bands at 4 k-points): 19 s on 4 vCPUs (AMD EPYC).", "Our DFT code, r²SCAN DFPT Γ-point phonons, permittivity and Born charges with their ground state (12 atoms, 72 k-points, 270-point k-mesh for the density and further k-points of its own for the field's response): 11 s on one H100 GPU.", "pydefect, finite-size charge corrections, 25 runs: 2 s each on 4 vCPUs (AMD EPYC), summing to 50 s.", "Its runs, timed or not, include those on the perfect crystal, and any on an element, but not those behind its hull of competing phases."]}}